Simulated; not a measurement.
{"material": "amorphous Y₀.₉Si₀.₁O₁.₅₅ on 4H-SiC", "family": "amorphous insulators on GaN and silicon carbide", "design": {"channel": "4H-SiC", "host": "Y", "guest": "Si", "share": 0.1, "nitrogen": 0}, "what": "one periodic stack of amorphous Y₀.₉Si₀.₁O₁.₅₅ and 4H-SiC(0001), with two interfaces", "formula": "Y34C120H24O71Si124", "method": "Quenched from the melt with the learned potential PET-MAD, and partly relaxed in r²SCAN with the channel's inner planes held. The barriers use this stack's line-up, HSE06 edges for the channel, and dielectric-dependent PBE0 edges for the vibrating glass. The channel is two mirrored halves, whose backs are capped with hydrogen and face each other across a gap.", "check_against_measurements": {"summary": "Barriers for holes were compared with 18 photoemission values from three groups, mostly of simple oxides on GaN. A change of insulator within one group's values was 0.63 eV off, against 1.03 eV for predicting no change, but among the metal oxides alone it was hardly better than predicting no change. Barriers for electrons failed the same check (1.6 eV off, no better than no change), and oxynitrides, the interface's own dipole and the other properties are unchecked.", "properties": {"barrier for holes": {"bar": "missed, with an error in a change of 0.63 eV, where 0.5 was allowed and predicting no change gives 1.03", "least_change_taken_as_resolved": "0.65 eV"}}, "failed": {"barrier for electrons": "an error in a change of 1.63 eV, against a bar of 0.50 and 1.60 for predicting no change"}}, "known_limit": "Against 12 measured cases on GaN and SiC, ten of this method's conduction edges were within about 0.8 eV, as often high as low. MgO's was about 3 eV too low, and that of an oxide of Al and Ti 1.5 eV too high. So a change in the barrier for electrons between insulators was no better than predicting none.", "caveats": ["By our own rule, a cell is partly crystallised if its cations' strongest Bragg peak is over half a perfect crystal's. Glassy ones have 0.15 to 0.4 of it, and some lie between.", "The hybrid's gaps of these glasses can miss those of real films by about 2 eV either way. Silica's is 9.9 eV against a measured 8.9 (Afanas'ev and Stesmans, 2000), and MgO's barriers on GaN are 2.3 eV for holes and 0.1 for electrons, against a measured 1.2 and 2.8 (Supardan and colleagues, 2019)."], "quench_ps": 13.8, "partly_crystallised": false, "strongest_bragg_peak_of_the_cations": 0.26, "barriers_ev": {"electrons": 0.834, "holes": 2.053}, "r2scan_gap_at_one_k_point_ev": 1.636, "largest_force_left_ev_angstrom": 0.081, "structure_from_learned_potential": {"lattice_angstrom": [[9.228, 5.328, 0.0], [-9.228, 5.328, 0.0], [0.0, 0.0, 46.951]], "sites_fractional": [["Si", 0.0031, 0.503, 0.5851], ["Si", 0.1727, 0.8409, 0.5838], ["Si", 0.0001, 0.0046, 0.5843], ["Si", 0.1664, 0.3372, 0.5824], ["Si", 0.3354, 0.6709, 0.5793], ["Si", 0.3368, 0.1683, 0.5844], ["Si", 0.5019, 0.5014, 0.5836], ["Si", 0.6702, 0.8323, 0.5855], ["Si", 0.5034, 0.0008, 0.5846], ["Si", 0.6656, 0.3331, 0.5851], ["Si", 0.8412, 0.6679, 0.5854], ["Si", 0.8327, 0.1676, 0.5844], ["C", 0.1666, 0.6696, 0.57], ["C", 0.3384, 0.0042, 0.5701], ["C", 0.1697, 0.1697, 0.5705], ["C", 0.3357, 0.5023, 0.5693], ["C", 0.5053, 0.8361, 0.5702], ["C", 0.5009, 0.3348, 0.5706], ["C", 0.6711, 0.6669, 0.5711], ["C", 0.8327, 0.0009, 0.5705], ["C", 0.6672, 0.1682, 0.5705], ["C", 0.8351, 0.4995, 0.5711], ["C", 0.0029, 0.8374, 0.5709], ["C", 0.9995, 0.3356, 0.5703], ["Si", 0.1661, 0.6669, 0.5298], ["Si", 0.3344, 0.0011, 0.5303], ["Si", 0.1671, 0.1667, 0.5304], ["Si", 0.3339, 0.5004, 0.5294], ["Si", 0.5014, 0.8341, 0.53], ["Si", 0.5003, 0.3334, 0.5304], ["Si", 0.668, 0.6669, 0.5307], ["Si", 0.8329, 0.9999, 0.5305], ["Si", 0.6667, 0.1671, 0.5306], ["Si", 0.8334, 0.4996, 0.5308], ["Si", 0.0, 0.834, 0.5307], ["Si", 0.9991, 0.3335, 0.5303], ["C", 0.1667, 0.5, 0.5168], ["C", 0.3333, 0.8333, 0.5168], ["C", 0.1667, 1.0, 0.5168], ["C", 0.3333, 0.3333, 0.5168], ["C", 0.5, 0.6667, 0.5168], ["C", 0.5, 0.1667, 0.5168], ["C", 0.6667, 0.5, 0.5168], ["C", 0.8333, 0.8333, 0.5168], ["C", 0.6667, 1.0, 0.5168], ["C", 0.8333, 0.3333, 0.5168], ["C", 0.0, 0.6667, 0.5168], ["C", 0.0, 0.1667, 0.5168], ["Si", 0.1667, 0.5, 0.4764], ["Si", 0.3333, 0.8333, 0.4764], ["Si", 0.1667, 1.0, 0.4764], ["Si", 0.3333, 0.3333, 0.4764], ["Si", 0.5, 0.6667, 0.4764], ["Si", 0.5, 0.1667, 0.4764], ["Si", 0.6667, 0.5, 0.4764], ["Si", 0.8333, 0.8333, 0.4764], ["Si", 0.6667, 1.0, 0.4764], ["Si", 0.8333, 0.3333, 0.4764], ["Si", 0.0, 0.6667, 0.4764], ["Si", 0.0, 0.1667, 0.4764], ["C", 0.1667, 0.6667, 0.463], ["C", 0.3333, 0.0, 0.463], ["C", 0.1667, 0.1667, 0.463], ["C", 0.3333, 0.5, 0.463], ["C", 0.5, 0.8333, 0.463], ["C", 0.5, 0.3333, 0.463], ["C", 0.6667, 0.6667, 0.463], ["C", 0.8333, 0.0, 0.463], ["C", 0.6667, 0.1667, 0.463], ["C", 0.8333, 0.5, 0.463], ["C", 0.0, 0.8333, 0.463], ["C", 0.0, 0.3333, 0.463], ["Si", 0.1667, 0.6667, 0.4228], ["Si", 0.3333, 0.0, 0.4228], ["Si", 0.1667, 0.1667, 0.4228], ["Si", 0.3333, 0.5, 0.4228], ["Si", 0.5, 0.8333, 0.4228], ["Si", 0.5, 0.3333, 0.4228], ["Si", 0.6667, 0.6667, 0.4228], ["Si", 0.8333, 0.0, 0.4228], ["Si", 0.6667, 0.1667, 0.4228], ["Si", 0.8333, 0.5, 0.4228], ["Si", 0.0, 0.8333, 0.4228], ["Si", 0.0, 0.3333, 0.4228], ["C", 1.0, 0.5, 0.4095], ["C", 0.1667, 0.8333, 0.4095], ["C", 0.0, 0.0, 0.4095], ["C", 0.1667, 0.3333, 0.4095], ["C", 0.3333, 0.6667, 0.4095], ["C", 0.3333, 0.1667, 0.4095], ["C", 0.5, 0.5, 0.4095], ["C", 0.6667, 0.8333, 0.4095], ["C", 0.5, 1.0, 0.4095], ["C", 0.6667, 0.3333, 0.4095], ["C", 0.8333, 0.6667, 0.4095], ["C", 0.8333, 0.1667, 0.4095], ["Si", 1.0, 0.5, 0.3692], ["Si", 0.1667, 0.8333, 0.3692], ["Si", 0.0, 0.0, 0.3692], ["Si", 0.1667, 0.3333, 0.3692], ["Si", 0.3333, 0.6667, 0.3692], ["Si", 0.3333, 0.1667, 0.3692], ["Si", 0.5, 0.5, 0.3692], ["Si", 0.6667, 0.8333, 0.3692], ["Si", 0.5, 1.0, 0.3692], ["Si", 0.6667, 0.3333, 0.3692], ["Si", 0.8333, 0.6667, 0.3692], ["Si", 0.8333, 0.1667, 0.3692], ["C", 0.1667, 0.6667, 0.3557], ["C", 0.3333, 0.0, 0.3557], ["C", 0.1667, 0.1667, 0.3557], ["C", 0.3333, 0.5, 0.3557], ["C", 0.5, 0.8333, 0.3557], ["C", 0.5, 0.3333, 0.3557], ["C", 0.6667, 0.6667, 0.3557], ["C", 0.8333, 0.0, 0.3557], ["C", 0.6667, 0.1667, 0.3557], ["C", 0.8333, 0.5, 0.3557], ["C", 0.0, 0.8333, 0.3557], ["C", 0.0, 0.3333, 0.3557], ["H", 0.1667, 0.6667, 0.3329], ["H", 0.3333, 0.0, 0.3329], ["H", 0.1667, 0.1667, 0.3329], ["H", 0.3333, 0.5, 0.3329], ["H", 0.5, 0.8333, 0.3329], ["H", 0.5, 0.3333, 0.3329], ["H", 0.6667, 0.6667, 0.3329], ["H", 0.8333, 0.0, 0.3329], ["H", 0.6667, 0.1667, 0.3329], ["H", 0.8333, 0.5, 0.3329], ["H", 0.0, 0.8333, 0.3329], ["H", 0.0, 0.3333, 0.3329], ["Si", 0.9985, 0.4992, 0.002], ["Si", 0.1611, 0.8281, 0.9992], ["Si", 0.0062, 0.0077, 0.9993], ["Si", 0.1647, 0.3396, 0.0017], ["Si", 0.3318, 0.6652, 0.9996], ["Si", 0.3338, 0.1659, 0.9993], ["Si", 0.4954, 0.4981, 0.9994], ["Si", 0.6667, 0.8344, 0.9989], ["Si", 0.4994, 0.9969, 0.9997], ["Si", 0.665, 0.3336, 0.9987], ["Si", 0.8322, 0.6686, 0.0027], ["Si", 0.8323, 0.1672, 0.998], ["C", 0.1652, 0.6661, 0.0136], ["C", 0.3299, 0.996, 0.012], ["C", 0.1703, 0.1717, 0.0134], ["C", 0.3341, 0.5022, 0.0141], ["C", 0.5002, 0.8325, 0.0133], ["C", 0.4997, 0.333, 0.0128], ["C", 0.6641, 0.6663, 0.0128], ["C", 0.8344, 0.0016, 0.0123], ["C", 0.6655, 0.1671, 0.0122], ["C", 0.8308, 0.4994, 0.0138], ["C", 0.0005, 0.8363, 0.0133], ["C", 0.9946, 0.3322, 0.014], ["Si", 0.1668, 0.6669, 0.0538], ["Si", 0.3324, 0.9989, 0.0531], ["Si", 0.1676, 0.1676, 0.0535], ["Si", 0.3339, 0.5006, 0.0538], ["Si", 0.5003, 0.8333, 0.0534], ["Si", 0.4998, 0.3332, 0.0533], ["Si", 0.6658, 0.6667, 0.0535], ["Si", 0.8334, 0.0006, 0.0529], ["Si", 0.6667, 0.1668, 0.053], ["Si", 0.8324, 0.4992, 0.054], ["Si", 0.0005, 0.8344, 0.0537], ["Si", 0.9985, 0.3327, 0.0539], ["C", 0.1667, 0.5, 0.0669], ["C", 0.3333, 0.8333, 0.0669], ["C", 0.1667, 1.0, 0.0669], ["C", 0.3333, 0.3333, 0.0669], ["C", 0.5, 0.6667, 0.0669], ["C", 0.5, 0.1667, 0.0669], ["C", 0.6667, 0.5, 0.0669], ["C", 0.8333, 0.8333, 0.0669], ["C", 0.6667, 1.0, 0.0669], ["C", 0.8333, 0.3333, 0.0669], ["C", 0.0, 0.6667, 0.0669], ["C", 0.0, 0.1667, 0.0669], ["Si", 0.1667, 0.5, 0.1073], ["Si", 0.3333, 0.8333, 0.1073], ["Si", 0.1667, 1.0, 0.1073], ["Si", 0.3333, 0.3333, 0.1073], ["Si", 0.5, 0.6667, 0.1073], ["Si", 0.5, 0.1667, 0.1073], ["Si", 0.6667, 0.5, 0.1073], ["Si", 0.8333, 0.8333, 0.1073], ["Si", 0.6667, 1.0, 0.1073], ["Si", 0.8333, 0.3333, 0.1073], ["Si", 0.0, 0.6667, 0.1073], ["Si", 0.0, 0.1667, 0.1073], ["C", 0.1667, 0.6667, 0.1207], ["C", 0.3333, 0.0, 0.1207], ["C", 0.1667, 0.1667, 0.1207], ["C", 0.3333, 0.5, 0.1207], ["C", 0.5, 0.8333, 0.1207], ["C", 0.5, 0.3333, 0.1207], ["C", 0.6667, 0.6667, 0.1207], ["C", 0.8333, 0.0, 0.1207], ["C", 0.6667, 0.1667, 0.1207], ["C", 0.8333, 0.5, 0.1207], ["C", 0.0, 0.8333, 0.1207], ["C", 0.0, 0.3333, 0.1207], ["Si", 0.1667, 0.6667, 0.1609], ["Si", 0.3333, 0.0, 0.1609], ["Si", 0.1667, 0.1667, 0.1609], ["Si", 0.3333, 0.5, 0.1609], ["Si", 0.5, 0.8333, 0.1609], ["Si", 0.5, 0.3333, 0.1609], ["Si", 0.6667, 0.6667, 0.1609], ["Si", 0.8333, 0.0, 0.1609], ["Si", 0.6667, 0.1667, 0.1609], ["Si", 0.8333, 0.5, 0.1609], ["Si", 0.0, 0.8333, 0.1609], ["Si", 0.0, 0.3333, 0.1609], ["C", 1.0, 0.5, 0.1742], ["C", 0.1667, 0.8333, 0.1742], ["C", 0.0, 0.0, 0.1742], ["C", 0.1667, 0.3333, 0.1742], ["C", 0.3333, 0.6667, 0.1742], ["C", 0.3333, 0.1667, 0.1742], ["C", 0.5, 0.5, 0.1742], ["C", 0.6667, 0.8333, 0.1742], ["C", 0.5, 1.0, 0.1742], ["C", 0.6667, 0.3333, 0.1742], ["C", 0.8333, 0.6667, 0.1742], ["C", 0.8333, 0.1667, 0.1742], ["Si", 1.0, 0.5, 0.2145], ["Si", 0.1667, 0.8333, 0.2145], ["Si", 0.0, 0.0, 0.2145], ["Si", 0.1667, 0.3333, 0.2145], ["Si", 0.3333, 0.6667, 0.2145], ["Si", 0.3333, 0.1667, 0.2145], ["Si", 0.5, 0.5, 0.2145], ["Si", 0.6667, 0.8333, 0.2145], ["Si", 0.5, 1.0, 0.2145], ["Si", 0.6667, 0.3333, 0.2145], ["Si", 0.8333, 0.6667, 0.2145], ["Si", 0.8333, 0.1667, 0.2145], ["C", 0.1667, 0.6667, 0.2279], ["C", 0.3333, 0.0, 0.2279], ["C", 0.1667, 0.1667, 0.2279], ["C", 0.3333, 0.5, 0.2279], ["C", 0.5, 0.8333, 0.2279], ["C", 0.5, 0.3333, 0.2279], ["C", 0.6667, 0.6667, 0.2279], ["C", 0.8333, 0.0, 0.2279], ["C", 0.6667, 0.1667, 0.2279], ["C", 0.8333, 0.5, 0.2279], ["C", 0.0, 0.8333, 0.2279], ["C", 0.0, 0.3333, 0.2279], ["H", 0.1667, 0.6667, 0.2507], ["H", 0.3333, 0.0, 0.2507], ["H", 0.1667, 0.1667, 0.2507], ["H", 0.3333, 0.5, 0.2507], ["H", 0.5, 0.8333, 0.2507], ["H", 0.5, 0.3333, 0.2507], ["H", 0.6667, 0.6667, 0.2507], ["H", 0.8333, 0.0, 0.2507], ["H", 0.6667, 0.1667, 0.2507], ["H", 0.8333, 0.5, 0.2507], ["H", 0.0, 0.8333, 0.2507], ["H", 0.0, 0.3333, 0.2507], ["Y", 0.6769, 0.6206, 0.6492], ["O", 0.9823, 0.4108, 0.8816], ["O", 0.4991, 0.9914, 0.9648], ["O", 0.4598, 0.3142, 0.9132], ["O", 0.6089, 0.1236, 0.7511], ["O", 0.3396, 0.1643, 0.9643], ["O", 0.9365, 0.5223, 0.6815], ["Y", 0.6901, 0.2611, 0.7926], ["Y", 0.8243, 0.3361, 0.649], ["Y", 0.4296, 0.4462, 0.7033], ["Y", 0.4359, 0.1657, 0.7477], ["O", 0.0394, 0.5525, 0.8251], ["Y", 0.1224, 0.3236, 0.874], ["O", 0.9382, 0.905, 0.9028], ["O", 0.4974, 0.6452, 0.6726], ["O", 0.9201, 0.7434, 0.8559], ["O", 0.8558, 0.6625, 0.6199], ["O", 0.6981, 0.2209, 0.906], ["O", 0.6393, 0.2068, 0.6783], ["Y", 0.7366, 0.7983, 0.7094], ["Y", 0.4995, 0.1431, 0.9332], ["O", 0.3614, 0.2069, 0.7073], ["O", 0.6547, 0.325, 0.6198], ["O", 0.8319, 0.1711, 0.6189], ["Y", 0.0766, 0.7054, 0.6517], ["O", 0.096, 0.1368, 0.7876], ["O", 0.9901, 0.5115, 0.9662], ["Si", 0.9808, 0.6504, 0.9524], ["O", 0.5056, 0.9927, 0.6188], ["O", 0.8433, 0.6637, 0.9667], ["O", 0.9326, 0.671, 0.7696], ["O", 0.8187, 0.8129, 0.6681], ["O", 0.8887, 0.0391, 0.739], ["O", 0.0127, 0.5137, 0.62], ["O", 0.5242, 0.6588, 0.7306], ["O", 0.1574, 0.3597, 0.968], ["O", 0.4325, 0.9534, 0.9055], ["Y", 0.8616, 0.999, 0.9352], ["Y", 0.0322, 0.2591, 0.7567], ["Y", 0.8886, 0.5247, 0.857], ["O", 0.4326, 0.1697, 0.7958], ["O", 0.2838, 0.9133, 0.6782], ["Y", 0.7446, 0.1468, 0.7127], ["O", 0.4531, 0.4753, 0.7923], ["Si", 0.0647, 0.4326, 0.8104], ["O", 0.668, 0.5408, 0.6965], ["O", 0.9126, 0.5858, 0.9216], ["O", 0.2875, 0.035, 0.8403], ["O", 0.0005, 0.0242, 0.6185], ["Y", 0.7073, 0.5817, 0.7923], ["Y", 0.4541, 0.0952, 0.651], ["O", 0.7348, 0.9546, 0.8505], ["Y", 0.4102, 0.7828, 0.6975], ["Y", 0.4768, 0.8156, 0.9362], ["O", 0.6664, 0.3401, 0.963], ["Y", 0.2355, 0.2702, 0.9403], ["O", 0.0272, 0.0256, 0.965], ["O", 0.8355, 0.1714, 0.9631], ["O", 0.3142, 0.4415, 0.904], ["O", 0.8154, 0.8357, 0.7969], ["Y", 0.1007, 0.9429, 0.8692], ["O", 0.064, 0.1079, 0.8514], ["O", 0.3393, 0.1667, 0.6196], ["Si", 0.3988, 0.0296, 0.8174], ["O", 0.0535, 0.0592, 0.6767], ["Y", 0.2997, 0.2695, 0.8162], ["O", 0.7298, 0.4398, 0.8223], ["Y", 0.9097, 0.3431, 0.9267], ["O", 0.2808, 0.7071, 0.7363], ["O", 0.2092, 0.9635, 0.7508], ["O", 0.2532, 0.3873, 0.6719], ["O", 0.9186, 0.2344, 0.6762], ["O", 0.6497, 0.9369, 0.6916], ["Y", 0.1671, 0.7424, 0.7709], ["O", 0.2334, 0.3985, 0.733], ["O", 0.6035, 0.5653, 0.8919], ["O", 0.4933, 0.4926, 0.9644], ["O", 0.4911, 0.5035, 0.6182], ["O", 0.1268, 0.795, 0.9635], ["Y", 0.9796, 0.9115, 0.7632], ["O", 0.6722, 0.8248, 0.6199], ["Y", 0.1807, 0.1967, 0.6447], ["Y", 0.1566, 0.9825, 0.7038], ["O", 0.9126, 0.2735, 0.8012], ["O", 0.5626, 0.0876, 0.8304], ["O", 0.1737, 0.3553, 0.6166], ["O", 0.938, 0.7925, 0.7207], ["O", 0.1629, 0.3834, 0.828], ["Y", 0.897, 0.0468, 0.8183], ["O", 0.1416, 0.5012, 0.78], ["O", 0.668, 0.8357, 0.9639], ["O", 0.6607, 0.8906, 0.906], ["O", 0.1856, 0.8465, 0.6177], ["O", 0.9245, 0.3602, 0.7318], ["Y", 0.8309, 0.0044, 0.6515], ["O", 0.38, 0.3501, 0.8593], ["O", 0.2275, 0.636, 0.6692], ["O", 0.3276, 0.6662, 0.9655], ["Si", 0.4421, 0.4201, 0.8895], ["Y", 0.66, 0.5123, 0.9364], ["Y", 0.7518, 0.7944, 0.8759], ["O", 0.6605, 0.4068, 0.7597], ["Y", 0.0905, 0.433, 0.696], ["O", 0.3328, 0.8779, 0.8009], ["Y", 0.6154, 0.0368, 0.8754], ["Y", 0.3341, 0.5611, 0.6396], ["O", 0.0253, 0.2149, 0.9157], ["Y", 0.3659, 0.5762, 0.7629], ["Y", 0.8349, 0.538, 0.7241]]}, "structure_after_r2scan": {"lattice_angstrom": [[9.228, 5.328, 0.0], [-9.228, 5.328, 0.0], [0.0, 0.0, 46.951]], "sites_fractional": [["Si", 0.0002, 0.4982, 0.5852], ["Si", 0.1721, 0.839, 0.5842], ["Si", 0.9981, 0.0012, 0.5841], ["Si", 0.1637, 0.3333, 0.5825], ["Si", 0.3344, 0.6693, 0.5744], ["Si", 0.336, 0.1662, 0.5845], ["Si", 0.5027, 0.4998, 0.5836], ["Si", 0.6697, 0.8294, 0.5854], ["Si", 0.5024, 0.9998, 0.5844], ["Si", 0.665, 0.3325, 0.5851], ["Si", 0.8407, 0.6658, 0.5854], ["Si", 0.8312, 0.1647, 0.5844], ["C", 0.1654, 0.6669, 0.5703], ["C", 0.3372, 0.0018, 0.5703], ["C", 0.1686, 0.1674, 0.5708], ["C", 0.3345, 0.5008, 0.5698], ["C", 0.5041, 0.8339, 0.5703], ["C", 0.4997, 0.3331, 0.5706], ["C", 0.6708, 0.6651, 0.5711], ["C", 0.8312, 0.9984, 0.5705], ["C", 0.6664, 0.1668, 0.5707], ["C", 0.8348, 0.4981, 0.5711], ["C", 0.0028, 0.8353, 0.5711], ["C", 0.9983, 0.3327, 0.5703], ["Si", 0.1651, 0.6664, 0.5293], ["Si", 0.3341, 0.0012, 0.5304], ["Si", 0.1666, 0.166, 0.5305], ["Si", 0.3337, 0.4996, 0.5289], ["Si", 0.5019, 0.8345, 0.5293], ["Si", 0.5005, 0.3331, 0.5305], ["Si", 0.6686, 0.6665, 0.5308], ["Si", 0.8328, 0.9993, 0.5305], ["Si", 0.6665, 0.1672, 0.5306], ["Si", 0.8331, 0.4988, 0.5308], ["Si", 0.0002, 0.834, 0.5308], ["Si", 0.9983, 0.3325, 0.5303], ["C", 0.1667, 0.5, 0.5168], ["C", 0.3333, 0.8333, 0.5168], ["C", 0.1667, 1.0, 0.5168], ["C", 0.3333, 0.3333, 0.5168], ["C", 0.5, 0.6667, 0.5168], ["C", 0.5, 0.1667, 0.5168], ["C", 0.6667, 0.5, 0.5168], ["C", 0.8333, 0.8333, 0.5168], ["C", 0.6667, 1.0, 0.5168], ["C", 0.8333, 0.3333, 0.5168], ["C", 0.0, 0.6667, 0.5168], ["C", 0.0, 0.1667, 0.5168], ["Si", 0.1667, 0.5, 0.4764], ["Si", 0.3333, 0.8333, 0.4764], ["Si", 0.1667, 1.0, 0.4764], ["Si", 0.3333, 0.3333, 0.4764], ["Si", 0.5, 0.6667, 0.4764], ["Si", 0.5, 0.1667, 0.4764], ["Si", 0.6667, 0.5, 0.4764], ["Si", 0.8333, 0.8333, 0.4764], ["Si", 0.6667, 1.0, 0.4764], ["Si", 0.8333, 0.3333, 0.4764], ["Si", 0.0, 0.6667, 0.4764], ["Si", 0.0, 0.1667, 0.4764], ["C", 0.1667, 0.6667, 0.463], ["C", 0.3333, 0.0, 0.463], ["C", 0.1667, 0.1667, 0.463], ["C", 0.3333, 0.5, 0.463], ["C", 0.5, 0.8333, 0.463], ["C", 0.5, 0.3333, 0.463], ["C", 0.6667, 0.6667, 0.463], ["C", 0.8333, 0.0, 0.463], ["C", 0.6667, 0.1667, 0.463], ["C", 0.8333, 0.5, 0.463], ["C", 0.0, 0.8333, 0.463], ["C", 0.0, 0.3333, 0.463], ["Si", 0.1667, 0.6667, 0.4228], ["Si", 0.3333, 0.0, 0.4228], ["Si", 0.1667, 0.1667, 0.4228], ["Si", 0.3333, 0.5, 0.4228], ["Si", 0.5, 0.8333, 0.4228], ["Si", 0.5, 0.3333, 0.4228], ["Si", 0.6667, 0.6667, 0.4228], ["Si", 0.8333, 0.0, 0.4228], ["Si", 0.6667, 0.1667, 0.4228], ["Si", 0.8333, 0.5, 0.4228], ["Si", 0.0, 0.8333, 0.4228], ["Si", 0.0, 0.3333, 0.4228], ["C", 1.0, 0.5, 0.4095], ["C", 0.1667, 0.8333, 0.4095], ["C", 0.0, 0.0, 0.4095], ["C", 0.1667, 0.3333, 0.4095], ["C", 0.3333, 0.6667, 0.4095], ["C", 0.3333, 0.1667, 0.4095], ["C", 0.5, 0.5, 0.4095], ["C", 0.6667, 0.8333, 0.4095], ["C", 0.5, 1.0, 0.4095], ["C", 0.6667, 0.3333, 0.4095], ["C", 0.8333, 0.6667, 0.4095], ["C", 0.8333, 0.1667, 0.4095], ["Si", 1.0, 0.5, 0.3692], ["Si", 0.1667, 0.8333, 0.3692], ["Si", 0.0, 0.0, 0.3692], ["Si", 0.1667, 0.3333, 0.3692], ["Si", 0.3333, 0.6667, 0.3692], ["Si", 0.3333, 0.1667, 0.3692], ["Si", 0.5, 0.5, 0.3692], ["Si", 0.6667, 0.8333, 0.3692], ["Si", 0.5, 1.0, 0.3692], ["Si", 0.6667, 0.3333, 0.3692], ["Si", 0.8333, 0.6667, 0.3692], ["Si", 0.8333, 0.1667, 0.3692], ["C", 0.1667, 0.6667, 0.3557], ["C", 0.3333, 0.0, 0.3557], ["C", 0.1667, 0.1667, 0.3557], ["C", 0.3333, 0.5, 0.3557], ["C", 0.5, 0.8333, 0.3557], ["C", 0.5, 0.3333, 0.3557], ["C", 0.6667, 0.6667, 0.3557], ["C", 0.8333, 0.0, 0.3557], ["C", 0.6667, 0.1667, 0.3557], ["C", 0.8333, 0.5, 0.3557], ["C", 0.0, 0.8333, 0.3557], ["C", 0.0, 0.3333, 0.3557], ["H", 0.1667, 0.6667, 0.3329], ["H", 0.3333, 0.0, 0.3329], ["H", 0.1667, 0.1667, 0.3329], ["H", 0.3333, 0.5, 0.3329], ["H", 0.5, 0.8333, 0.3329], ["H", 0.5, 0.3333, 0.3329], ["H", 0.6667, 0.6667, 0.3329], ["H", 0.8333, 0.0, 0.3329], ["H", 0.6667, 0.1667, 0.3329], ["H", 0.8333, 0.5, 0.3329], ["H", 0.0, 0.8333, 0.3329], ["H", 0.0, 0.3333, 0.3329], ["Si", 0.9981, 0.4987, 0.0021], ["Si", 0.1605, 0.8272, 0.9993], ["Si", 0.0051, 0.0062, 0.9993], ["Si", 0.1645, 0.3386, 0.0016], ["Si", 0.3304, 0.6639, 0.9999], ["Si", 0.3331, 0.1648, 0.9995], ["Si", 0.4957, 0.4977, 0.9996], ["Si", 0.6656, 0.8333, 0.9992], ["Si", 0.4986, 0.9959, 0.0001], ["Si", 0.6643, 0.3324, 0.999], ["Si", 0.8318, 0.6674, 0.0026], ["Si", 0.8318, 0.1665, 0.9983], ["C", 0.1645, 0.6655, 0.0138], ["C", 0.3293, 0.9952, 0.0121], ["C", 0.1693, 0.1704, 0.0134], ["C", 0.3335, 0.5011, 0.0141], ["C", 0.4992, 0.8315, 0.0134], ["C", 0.4991, 0.3321, 0.013], ["C", 0.6643, 0.6658, 0.0129], ["C", 0.8339, 0.0008, 0.0123], ["C", 0.665, 0.1661, 0.0123], ["C", 0.8304, 0.4987, 0.0139], ["C", 0.9997, 0.8354, 0.0132], ["C", 0.9948, 0.332, 0.0139], ["Si", 0.1666, 0.6668, 0.0538], ["Si", 0.3321, 0.9986, 0.0531], ["Si", 0.1675, 0.1675, 0.0535], ["Si", 0.3339, 0.5003, 0.0538], ["Si", 0.5001, 0.8329, 0.0534], ["Si", 0.4997, 0.333, 0.0533], ["Si", 0.6658, 0.6665, 0.0535], ["Si", 0.8334, 0.0003, 0.0529], ["Si", 0.6666, 0.1666, 0.053], ["Si", 0.8322, 0.4989, 0.054], ["Si", 0.0004, 0.8342, 0.0536], ["Si", 0.9985, 0.3327, 0.0539], ["C", 0.1667, 0.5, 0.0669], ["C", 0.3333, 0.8333, 0.0669], ["C", 0.1667, 1.0, 0.0669], ["C", 0.3333, 0.3333, 0.0669], ["C", 0.5, 0.6667, 0.0669], ["C", 0.5, 0.1667, 0.0669], ["C", 0.6667, 0.5, 0.0669], ["C", 0.8333, 0.8333, 0.0669], ["C", 0.6667, 1.0, 0.0669], ["C", 0.8333, 0.3333, 0.0669], ["C", 0.0, 0.6667, 0.0669], ["C", 0.0, 0.1667, 0.0669], ["Si", 0.1667, 0.5, 0.1073], ["Si", 0.3333, 0.8333, 0.1073], ["Si", 0.1667, 1.0, 0.1073], ["Si", 0.3333, 0.3333, 0.1073], ["Si", 0.5, 0.6667, 0.1073], ["Si", 0.5, 0.1667, 0.1073], ["Si", 0.6667, 0.5, 0.1073], ["Si", 0.8333, 0.8333, 0.1073], ["Si", 0.6667, 1.0, 0.1073], ["Si", 0.8333, 0.3333, 0.1073], ["Si", 0.0, 0.6667, 0.1073], ["Si", 0.0, 0.1667, 0.1073], ["C", 0.1667, 0.6667, 0.1207], ["C", 0.3333, 0.0, 0.1207], ["C", 0.1667, 0.1667, 0.1207], ["C", 0.3333, 0.5, 0.1207], ["C", 0.5, 0.8333, 0.1207], ["C", 0.5, 0.3333, 0.1207], ["C", 0.6667, 0.6667, 0.1207], ["C", 0.8333, 0.0, 0.1207], ["C", 0.6667, 0.1667, 0.1207], ["C", 0.8333, 0.5, 0.1207], ["C", 0.0, 0.8333, 0.1207], ["C", 0.0, 0.3333, 0.1207], ["Si", 0.1667, 0.6667, 0.1609], ["Si", 0.3333, 0.0, 0.1609], ["Si", 0.1667, 0.1667, 0.1609], ["Si", 0.3333, 0.5, 0.1609], ["Si", 0.5, 0.8333, 0.1609], ["Si", 0.5, 0.3333, 0.1609], ["Si", 0.6667, 0.6667, 0.1609], ["Si", 0.8333, 0.0, 0.1609], ["Si", 0.6667, 0.1667, 0.1609], ["Si", 0.8333, 0.5, 0.1609], ["Si", 0.0, 0.8333, 0.1609], ["Si", 0.0, 0.3333, 0.1609], ["C", 1.0, 0.5, 0.1742], ["C", 0.1667, 0.8333, 0.1742], ["C", 0.0, 0.0, 0.1742], ["C", 0.1667, 0.3333, 0.1742], ["C", 0.3333, 0.6667, 0.1742], ["C", 0.3333, 0.1667, 0.1742], ["C", 0.5, 0.5, 0.1742], ["C", 0.6667, 0.8333, 0.1742], ["C", 0.5, 1.0, 0.1742], ["C", 0.6667, 0.3333, 0.1742], ["C", 0.8333, 0.6667, 0.1742], ["C", 0.8333, 0.1667, 0.1742], ["Si", 1.0, 0.5, 0.2145], ["Si", 0.1667, 0.8333, 0.2145], ["Si", 0.0, 0.0, 0.2145], ["Si", 0.1667, 0.3333, 0.2145], ["Si", 0.3333, 0.6667, 0.2145], ["Si", 0.3333, 0.1667, 0.2145], ["Si", 0.5, 0.5, 0.2145], ["Si", 0.6667, 0.8333, 0.2145], ["Si", 0.5, 1.0, 0.2145], ["Si", 0.6667, 0.3333, 0.2145], ["Si", 0.8333, 0.6667, 0.2145], ["Si", 0.8333, 0.1667, 0.2145], ["C", 0.1667, 0.6667, 0.2279], ["C", 0.3333, 0.0, 0.2279], ["C", 0.1667, 0.1667, 0.2279], ["C", 0.3333, 0.5, 0.2279], ["C", 0.5, 0.8333, 0.2279], ["C", 0.5, 0.3333, 0.2279], ["C", 0.6667, 0.6667, 0.2279], ["C", 0.8333, 0.0, 0.2279], ["C", 0.6667, 0.1667, 0.2279], ["C", 0.8333, 0.5, 0.2279], ["C", 0.0, 0.8333, 0.2279], ["C", 0.0, 0.3333, 0.2279], ["H", 0.1667, 0.6667, 0.2507], ["H", 0.3333, 0.0, 0.2507], ["H", 0.1667, 0.1667, 0.2507], ["H", 0.3333, 0.5, 0.2507], ["H", 0.5, 0.8333, 0.2507], ["H", 0.5, 0.3333, 0.2507], ["H", 0.6667, 0.6667, 0.2507], ["H", 0.8333, 0.0, 0.2507], ["H", 0.6667, 0.1667, 0.2507], ["H", 0.8333, 0.5, 0.2507], ["H", 0.0, 0.8333, 0.2507], ["H", 0.0, 0.3333, 0.2507], ["Y", 0.6744, 0.6052, 0.6493], ["O", 0.9786, 0.4066, 0.8814], ["O", 0.4982, 0.9891, 0.9651], ["O", 0.4525, 0.3064, 0.9131], ["O", 0.603, 0.112, 0.7515], ["O", 0.3376, 0.1617, 0.9645], ["O", 0.9306, 0.5097, 0.6813], ["Y", 0.6834, 0.2521, 0.7929], ["Y", 0.8152, 0.3243, 0.6486], ["Y", 0.4237, 0.4307, 0.7039], ["Y", 0.4244, 0.1474, 0.7489], ["O", 0.0366, 0.5472, 0.8238], ["Y", 0.1189, 0.3182, 0.8743], ["O", 0.935, 0.9027, 0.9035], ["O", 0.4958, 0.6308, 0.6729], ["O", 0.9185, 0.7407, 0.8565], ["O", 0.8543, 0.6604, 0.6199], ["O", 0.6964, 0.2126, 0.9073], ["O", 0.6274, 0.1879, 0.6773], ["Y", 0.7328, 0.7841, 0.7093], ["Y", 0.4974, 0.1395, 0.934], ["O", 0.3522, 0.1941, 0.709], ["O", 0.6556, 0.3293, 0.6198], ["O", 0.8294, 0.1655, 0.6189], ["Y", 0.0743, 0.6977, 0.6523], ["O", 0.0891, 0.1256, 0.7879], ["O", 0.9887, 0.5107, 0.9662], ["Si", 0.9815, 0.6502, 0.9521], ["O", 0.5046, 0.9867, 0.6186], ["O", 0.8425, 0.661, 0.9665], ["O", 0.9262, 0.6595, 0.7702], ["O", 0.8125, 0.8009, 0.6679], ["O", 0.8867, 0.0265, 0.7391], ["O", 0.011, 0.507, 0.6202], ["O", 0.5137, 0.6489, 0.7297], ["O", 0.157, 0.3554, 0.9677], ["O", 0.4252, 0.948, 0.9062], ["Y", 0.855, 0.9958, 0.9359], ["Y", 0.0257, 0.2466, 0.7566], ["Y", 0.8891, 0.5224, 0.8566], ["O", 0.4277, 0.1612, 0.7965], ["O", 0.2616, 0.9008, 0.6776], ["Y", 0.7348, 0.1346, 0.7124], ["O", 0.4468, 0.4637, 0.7925], ["Si", 0.0576, 0.4219, 0.8101], ["O", 0.6637, 0.529, 0.6975], ["O", 0.9153, 0.5857, 0.9213], ["O", 0.2877, 0.0412, 0.8421], ["O", 0.9946, 0.0161, 0.6184], ["Y", 0.7009, 0.5709, 0.7928], ["Y", 0.4372, 0.0735, 0.6508], ["O", 0.7323, 0.9504, 0.8513], ["Y", 0.4114, 0.7609, 0.7003], ["Y", 0.4724, 0.8113, 0.9369], ["O", 0.6646, 0.3375, 0.9632], ["Y", 0.2254, 0.2577, 0.9403], ["O", 0.0247, 0.0241, 0.9649], ["O", 0.8348, 0.1703, 0.9633], ["O", 0.3072, 0.4356, 0.9051], ["O", 0.8092, 0.8252, 0.7975], ["Y", 0.0971, 0.9392, 0.8706], ["O", 0.0594, 0.1009, 0.8516], ["O", 0.3368, 0.1615, 0.6198], ["Si", 0.3937, 0.0258, 0.8194], ["O", 0.0466, 0.052, 0.6768], ["Y", 0.2912, 0.2584, 0.8173], ["O", 0.7265, 0.4321, 0.8228], ["Y", 0.9089, 0.3404, 0.9271], ["O", 0.2868, 0.7071, 0.7396], ["O", 0.2011, 0.9494, 0.7517], ["O", 0.2512, 0.3772, 0.6718], ["O", 0.9086, 0.2206, 0.6761], ["O", 0.6431, 0.9226, 0.6924], ["Y", 0.1607, 0.7311, 0.7735], ["O", 0.2263, 0.3893, 0.7324], ["O", 0.5976, 0.5606, 0.8925], ["O", 0.4967, 0.4939, 0.9647], ["O", 0.4893, 0.5016, 0.6182], ["O", 0.1263, 0.7945, 0.9635], ["Y", 0.9731, 0.8993, 0.764], ["O", 0.6656, 0.8196, 0.6197], ["Y", 0.1723, 0.1853, 0.6441], ["Y", 0.1441, 0.9725, 0.7045], ["O", 0.9055, 0.2642, 0.8012], ["O", 0.558, 0.0809, 0.8314], ["O", 0.173, 0.3517, 0.6167], ["O", 0.9313, 0.7791, 0.7213], ["O", 0.1548, 0.3736, 0.8281], ["Y", 0.8905, 0.0377, 0.8186], ["O", 0.1355, 0.4872, 0.7796], ["O", 0.6652, 0.8344, 0.9642], ["O", 0.6557, 0.8845, 0.9064], ["O", 0.1872, 0.8394, 0.6182], ["O", 0.9173, 0.3461, 0.7314], ["Y", 0.8223, 0.9923, 0.6512], ["O", 0.3715, 0.3501, 0.8597], ["O", 0.2265, 0.6269, 0.6705], ["O", 0.324, 0.6634, 0.9658], ["Si", 0.4356, 0.4158, 0.8902], ["Y", 0.6574, 0.5078, 0.9368], ["Y", 0.7483, 0.7898, 0.8765], ["O", 0.6578, 0.3974, 0.7603], ["Y", 0.081, 0.4162, 0.6954], ["O", 0.3194, 0.87, 0.8043], ["Y", 0.6105, 0.031, 0.8766], ["Y", 0.3313, 0.5509, 0.6407], ["O", 0.0187, 0.2089, 0.9154], ["Y", 0.3595, 0.5646, 0.7633], ["Y", 0.8317, 0.527, 0.725]]}, "definitions": "The barrier for holes is the channel's valence edge less the insulator's, and that for electrons is the insulator's conduction edge less the channel's. By our own rule, the glass's valence edge passes over one filled level for every 20 anions, which in oxides usually puts it 0.2 to 0.7 eV under the highest, and with nitrogen can put it further. Its conduction edge passes over up to as many empty levels that are spread over fewer than ten atoms.", "run_times": ["r²SCAN and HSE06 on the channel's crystal (8 atoms): 8 s on 16 vCPUs (Intel Xeon).", "melt, quench and vibrations of the glass with PET-MAD, 6 runs (102 atoms): 940 to 2,115 s each on 4 vCPUs (AMD EPYC, Intel Xeon).", "r²SCAN relaxation of the glass in the DFT code, 6 runs (102 atoms): 167 to 469 s each on 16 vCPUs (AMD EPYC, Intel Xeon).", "levels of the glass in the DFT code, once with HSE06 and twice with dielectric-dependent PBE0, 6 runs (102 atoms): 212 to 444 s each on 16 vCPUs (AMD EPYC, Intel Xeon).", "melt and quench of the insulator on the channel with PET-MAD, 10 runs (277 atoms): 770 to 5,447 s each on 16 vCPUs (AMD EPYC, Intel Xeon).", "r²SCAN relaxation of the stack in the DFT code, 10 runs (373 atoms): 178 to 652 s each on 16 vCPUs (AMD EPYC, Intel Xeon)."]}